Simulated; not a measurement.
{"fragment": "Cl", "formula": "Cl", "covered_by": "Si*, 17 in the cell, or 16.5 a nm²", "face": "Ir(111)", "about": "Part of a network of reactions for the thermal atomic layer deposition of Ir on itself. The slab was cut from the crystal at rev-vdW-DF2's lattice (a = 3.859 Å), and is 11.1 Å thick, with its lowest 67% of atoms held. In rev-vdW-DF2's tests of this slab with Cl, CO and an adatom, a finer k-mesh than the energies' moved an energy of adsorption by up to 0.02 eV (1.0%), a wider cell (where the site was the same) by 0.05 eV (2.3%), and more held layers by 0.06 eV (2.9%), where the percentages are of those energies' mean size.", "method": "Plane-wave PAW DFT in our DFT code. rev-vdW-DF2 made the structures and vibrations, from starts that learned potentials proposed, and r²SCAN+rVV10, optB88-vdW and RPBE are single points on those structures. optB88-vdW is close kin to rev-vdW-DF2, so their agreement shows little. RPBE has no dispersion, so it binds large fragments too weakly, to the slab and to each other. A star marks what is adsorbed. Energies are electronic, with no zero-point energy unless they say so. PET-MAD ran with D3 dispersion. The slab is Ir96, with its lowest 64 atoms held, in a cell of 1.03 nm² by 30 Å, with a dipole correction. Its k-mesh is 2×2 shifted for structures and 3×3 shifted for energies, which are extrapolated from a Gaussian smearing of 0.2 eV. Each energy had a search for lower electronic states. rev-vdW-DF2's also tested for a magnet, and the other methods have spin only where it found one. In a bond or a structure the slab's atoms are marked (s) and the layer's (l), and z is from the slab's highest atom under the layer alone. Atoms count as bonded within 1.22 times the sum of their covalent radii plus 0.1 Å, and hollows of different stacking aren't told apart. Wavenumbers are with the slab held still, so by the reduced mass the stretch of a bond to one of its atoms is too low, by up to about half where that atom is much the lighter. The layer is held still too, so the stretch of a heavy atom's bond to one of its light atoms can be several times too low. The layer serves as the surface. Its atoms stay near their places in the lowest arrangement found in which all touch the slab, and none of the slab's moves by over about 1.8 Å. Each energy is taken against that layer alone. Whatever the equation names is added to the whole layer. Whether such a layer would form, or last at a process's temperature, isn't tested here.", "the_layer_alone_in_rev-vdW-DF2": {"copies_by_their_bonds": {"Si to 3 Ir": 10, "Si to 2 Ir": 3, "Si to 1 Ir": 2, "no bond to the slab": 1, "Si to 4 Ir": 1}, "contacts_of_bonding_length_between_copies": {"Si–Si": 34}}, "known_errors": ["Against 9 binding energies of H, O and small molecules on Ru, Rh and Ir, derived from measurements, the mean absolute error was 0.33 eV (29% of the mean size) in rev-vdW-DF2, 0.49 (43%) in r²SCAN+rVV10, 0.33 (29%) in optB88-vdW and 0.29 (25%) in RPBE. In rev-vdW-DF2, all of them were too strong. RPBE's error is mostly that of NH₃ and two alkanes, which it binds too weakly or not at all. In rev-vdW-DF2, 7 differences between them of over 0.2 eV (0.61 on average) were 25% off, and 100% had the right sign. So rev-vdW-DF2 missed our pass mark (0.2 eV and 25%, with differences under 50% off and 85% right in sign). Trends between faces are barely tested. No measured case had a halogen, a precursor or a large ligand, or was on Mo or a compound.", "That check is of clean faces. Among spectators only two values were checked, water's binding among O on Ru and CO's barrier to burning among O on Rh (with 0.44 of a layer, against the measured 0.5), and the mean absolute error was 0.18 eV (20% of the mean size) in rev-vdW-DF2, 0.33 (37%) in r²SCAN+rVV10, 0.18 (21%) in optB88-vdW and 0.27 (30%) in RPBE. These are too few for a pass.", "A lower arrangement may exist. A fragment that is no step's reactant has seldom had such a start.", "Of 161 random states and tops on covered faces, a search twice as long from another seed found one lower by over 0.1 eV for 29 (18%), by 1.12 eV at most, and only a higher one for 25. It found one for 1 of the 2 that had none.", "In 14 random cases with no spin in the narrower cells, VASP's r²SCAN+rVV10 gave the saddles' heights over their two ends within 0.008 eV of this program's on average (1.0% of their mean size), and 0.04 eV at worst."], "search": "The learned potential PET-MAD relaxed 32 starts. Another learned potential relaxed the lowest again, with more starts. DFT relaxed 2 of the proposed structures.", "reaction": "Cl(g) → Cl*", "its_energy_eV": {"covered": {"rev-vdW-DF2": -3.8, "r²SCAN+rVV10": -3.91, "optB88-vdW": -3.8, "RPBE": -3.51, "range": "0.40 eV, 11% of their mean size (0.11 eV without RPBE)", "signs": "agree"}, "clean": {"rev-vdW-DF2": -3.22, "r²SCAN+rVV10": -3.4, "optB88-vdW": -3.12, "RPBE": -2.56}}, "rise_from_the_clean_face_eV": {"rev-vdW-DF2": -0.58, "r²SCAN+rVV10": -0.51, "optB88-vdW": -0.68, "RPBE": -0.95, "range": "0.44 eV, 65% of their mean size (0.17 eV without RPBE)", "signs": "agree"}, "in_rev-vdW-DF2": {"bonded": "Cl to 1 Si", "bonded_on_the_clean_face": "Cl to 3 Ir", "bonds_to_the_slab_Å": {"Cl1–Si(l)": [2.07]}, "bader_charge_e": -0.73, "work_function_eV": {"the_layer_alone": 4.68, "with_it": 4.9}, "structure_Å": "Cl1 0.00 0.00 5.13; Si(l) -0.15 -0.04 3.06"}, "doubts": ["Some of these results are doubtful; see the notes after them."], "notes_on_the_results": {"doubts": ["The layer itself may not last. In rev-vdW-DF2 a structure of it in which a copy rose out of contact with the slab lay 0.70 eV lower, and was set aside."]}, "run_times": ["a search for a fragment's layers with the learned potential PET-MAD (114 atoms): 1,962 s on 16 vCPUs (AMD EPYC).", "anneals by molecular dynamics, and relaxations with a learned potential, and not DFT (113 atoms): 117 s on one shared H100.", "relaxations with a learned potential, and not DFT, 2 runs (113 to 114 atoms): 1 to 6 s each on one shared H100.", "rev-vdW-DF2 relaxation of a slab in our DFT code, 7 runs (113 to 114 atoms): 109 to 266 s each on 16 vCPUs (AMD EPYC, Intel Xeon).", "rev-vdW-DF2 single point on a slab in our DFT code, with a search for lower electronic states, 4 runs (113 to 114 atoms): 60 to 903 s each on 16 vCPUs (AMD EPYC, Intel Xeon).", "a search for a fragment's poses with the learned potential PET-MAD (114 atoms): 144 s on 16 vCPUs (AMD EPYC).", "r²SCAN+rVV10 single point on a slab in our DFT code, with a search for lower electronic states, 2 runs (113 to 114 atoms): 243 to 1,176 s each on 16 vCPUs (AMD EPYC, Intel Xeon).", "optB88-vdW single point on a slab in our DFT code, with a search for lower electronic states, 2 runs (113 to 114 atoms): 116 to 248 s each on 16 vCPUs (AMD EPYC, Intel Xeon).", "RPBE single point on a slab in our DFT code, with a search for lower electronic states, 2 runs (113 to 114 atoms): 75 to 78 s each on 16 vCPUs (AMD EPYC).", "rev-vdW-DF2 force constants of an adsorbate by finite differences in our DFT code (114 atoms): 193 s on 16 vCPUs (AMD EPYC)."]}